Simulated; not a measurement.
{"formula": "AuGaS2", "space_group": "R-3m", "property": "lattice thermal conductivity", "of": {"temperature_K": 600}, "method": {"name": "the phonons' Boltzmann equation with three-phonon, four-phonon and isotope scattering, and wave-like tunnelling between branches, on forces from r²SCAN", "program": "The DFT code, phono3py 4.13 and FourPhonon 1.3, with our own scripts for the force constants", "known_error": "In our test of r²SCAN near 300 K on 7 crystals with such strongly damped phonons, it was typically a factor of 1.4 from the measured value, and mostly too low."}, "notes": ["The crystal is taken as perfectly ordered, and any mixing of its elements on one kind of site, as in a solid solution, would usually lower the conductivity, and greatly if their masses differ widely.", "The conductivity is a mean over directions, for the perfect lattice as it is at 0 K, whether or not that survives to this temperature.", "The force constants were fitted to the forces in 108 randomly displaced supercells, with Born charges found by perturbation theory with r²SCAN.", "The strongest bonds set the cubic forces' share, which says little of a loosely held atom.", "The carriers' medians are weighted by the heat that each mode carries, and that of the free path needn't be the product of the other two. These medians follow whichever modes still carry the heat, so more scattering can raise them.", "The carriers' speed along a direction is only its part that way, and the figures that name no direction are of the mean.", "Branches are counted from the lowest at each wavevector.", "The phonons' mesh has 3,969 wavevectors, and a listed mode's share of the heat is that of all its equivalent wavevectors together. The modes nearest Γ also stand for the longer waves that the mesh misses, so their shares, and those of the lowest frequencies, depend on the mesh. The four-phonon rates are sampled at random, so the lifetime and share of a mode that is scattered mostly that way can be far off.", "Tunnelling between branches is in the conductivity, and is left out of the shares of the heat and of the medians.", "Wavevectors q are in the reciprocal axes of the conventional cell.", "The values leave out spin–orbit coupling."], "caution": "Some of these results are doubtful; see the notes after them.", "values": {"conductivity_W_per_m_K": 3.4, "conductivity_by_axis_W_per_m_K": {"a": 2.5, "b": 2.5, "c": 5.2}, "isotopically_pure_conductivity_W_per_m_K": 3.4, "conductivity_in_100_nm_grains_W_per_m_K": 2.4, "conductivity_by_axis_within_one_100_nm_grain_W_per_m_K": {"a": 1.9, "b": 1.9, "c": 3.5}, "frequency_below_which_heat_is_carried_in_100_nm_grains_cm-1": {"50%": 68, "90%": 199}, "percent_of_heat_by_the_lowest_three_branches_in_100_nm_grains": 55, "lattice_thermal_diffusivity_mm2_per_s": 1.7, "isochoric_heat_capacity_MJ_per_m3_K": 2.0, "heat_carriers": {"median_free_path_nm": 23, "median_speed_km_per_s": 2.8, "median_lifetime_ps": 7.5, "percent_of_heat_capacity_that_carries_half_the_heat": 0.99}, "heat_carriers_along_the_best_direction": {"median_speed_km_per_s": 3.3, "median_lifetime_ps": 9.4, "percent_of_heat_capacity_that_carries_half_the_heat": 0.34}, "heat_carriers_along_the_worst_direction": {"median_speed_km_per_s": 1.8, "median_lifetime_ps": 4.8, "percent_of_heat_capacity_that_carries_half_the_heat": 0.76}, "frequency_below_which_heat_is_carried_cm-1": {"50%": 43, "90%": 158}, "percent_of_heat_by_frequency_cm-1": {"0 to 25": 18, "25 to 50": 36, "50 to 75": 15, "75 to 100": 12, "100 to 125": 5, "125 to 150": 3, "150 to 175": 1, "175 to 200": 2, "200 to 225": 2, "225 to 250": 2, "over 250": 4}, "percent_of_heat_by_branch": {"1": 12, "2": 17, "3": 36, "4": 10, "5": 14, "6": 4, "7 to 12": 6}, "modes_that_carry_the_most_heat": [{"branch": 3, "at": "q = (0, 1/21, 1/3)", "equivalent_wavevectors": 6, "frequency_cm-1": 36, "speed_km_per_s": 6.4, "lifetime_ps": 30, "percent_of_heat": 4.8}, {"branch": 3, "at": "q = (1/21, 0, 1/3)", "equivalent_wavevectors": 6, "frequency_cm-1": 37, "speed_km_per_s": 6.2, "lifetime_ps": 31, "percent_of_heat": 4.5}, {"branch": 3, "at": "q = (1/21, 0, 0)", "equivalent_wavevectors": 6, "frequency_cm-1": 19, "speed_km_per_s": 3.4, "lifetime_ps": 62, "percent_of_heat": 2.9}, {"branch": 3, "at": "q = (1/21, 1/21, 1/3)", "equivalent_wavevectors": 12, "frequency_cm-1": 40, "speed_km_per_s": 5.1, "lifetime_ps": 18, "percent_of_heat": 2.9}, {"branch": 3, "at": "q = (0, 0, 1/3)", "equivalent_wavevectors": 2, "frequency_cm-1": 35, "speed_km_per_s": 6.7, "lifetime_ps": 37, "percent_of_heat": 2.7}, {"branch": 1, "at": "q = (0, 1/21, 1/3)", "equivalent_wavevectors": 6, "frequency_cm-1": 15, "speed_km_per_s": 2.2, "lifetime_ps": 110, "percent_of_heat": 2.0}, {"branch": 2, "at": "q = (1/21, 0, 1/3)", "equivalent_wavevectors": 6, "frequency_cm-1": 20, "speed_km_per_s": 2.8, "lifetime_ps": 61, "percent_of_heat": 1.8}, {"branch": 2, "at": "q = (1/21, 0, 0)", "equivalent_wavevectors": 6, "frequency_cm-1": 11, "speed_km_per_s": 2.1, "lifetime_ps": 85, "percent_of_heat": 1.6}], "heat_capacity_weighted_anharmonic_linewidth_percent_of_frequency": 6.0, "cubic_forces_at_classical_thermal_displacements_percent_of_harmonic": 25, "four_phonon_percent_of_heat_carrying_phonons_scattering": 24, "tunnelling_percent_of_conductivity": 6}, "structure": {"cell": {"a": 3.605, "c": 21.499}, "sites": [["Au", "3a", 0, 0, 0], ["Ga", "3b", 0, 0, 0.5], ["S", "6c", 0, 0, 0.1065]], "relaxed_in": "r²SCAN", "starting_structure": "a calculated one from the Alexandria database"}, "ground_state": {"method": "r²SCAN", "program": "dft", "energy_above_hull_meV_per_atom": 55, "magnetic_order": "none"}, "notes_on_the_results": {"notes": ["The conductivity would be 41% higher without four-phonon scattering, and 1% higher in the relaxation-time approximation.", "Our own correction for the longest sound waves, which phono3py's mesh samples poorly, gives 9% of the conductivity.", "The grains' walls are taken to scatter every phonon. The conductivity in grains includes 0.18 W/(m K) of tunnelling, which was calculated again with the walls' scattering added to the modes' widths. The values by axis within one grain include tunnelling.", "Tunnelling isn't calculated again for the mean values without four-phonon scattering and with one isotope of each element, but is held at 0.19 W/(m K).", "By the fitted force constants, the lowest optical mode at Γ is 69 cm⁻¹, moving the atoms mostly perpendicular to c, with 46% of its kinetic energy on Ga, 39% on Au and 15% on S; and the lowest mode of the waves that double the cell, at q = (0, 0, 3/2), is 23 cm⁻¹, moving the atoms mostly perpendicular to c, with 59% of its kinetic energy on Ga and 41% on S. Under 40 cm⁻¹ the fit can be off by tens of cm⁻¹, and can hide a weak instability. A mode can be low because its atoms are heavy, so these shares needn't show which atom is held most loosely.", "At 600 K its phonons are strongly damped. Heat then also shifts their frequencies, which is left out, and can change the value by a third or more.", "A separate calculation of its harmonic spectrum, by frozen waves, found no imaginary mode at its own wavevectors.", "The remaining notes are on the crystal's structure and ground state.", "Another structure of this formula, one built by analogy with a form of AgGaS₂, in space group Cc, lies 21 meV per atom below the crystal.", "At its size, the gap in r²SCAN is typically 20 to 40% too narrow, by our tests, and can be under half the real one."]}, "run_times": {"this_property": ["Drawing of randomly displaced supercells: 1 s on 4 vCPUs (AMD EPYC).", "r²SCAN single point, 106 runs: from 13 s (20 atoms, 12 k-points) to 62 s (32 atoms, 12 k-points) on 4 vCPUs (Intel Xeon), summing to 52 min.", "r²SCAN single point, 6 runs: from 13 s (28 atoms, 20 k-points) to 27 s (32 atoms, 24 k-points) on 16 vCPUs (Intel Xeon), summing to 1.7 min.", "r²SCAN DFPT permittivity and Born charges with their ground state (4 atoms, 242 k-points, further k-points of its own for the field's response): 22 s on 4 vCPUs (Intel Xeon).", "phono3py and FourPhonon, phonon Boltzmann transport with three-phonon scattering and randomly sampled four-phonon processes, after a fit of force constants to given forces (4 atoms, 3,969 three-phonon q-points): 5.5 min on 16 vCPUs (AMD EPYC).", "Together these used 5.5 vCPU-hours."]}}